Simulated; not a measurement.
{"formula": "ZrGa", "space_group": "Cmcm", "property": "optical response and colour of a metal", "method": {"name": "r²SCAN", "program": "dft", "known_error": "In our tests on 21 metals, its reflectance near 633 nm missed the measured one by 4 percentage points in the median, but by 19 to 28 in copper, TiN and AuAl₂, and in an earlier test by 38 in VN."}, "notes": ["The spectrum is that of independent particles, without local fields or spin–orbit coupling. The free electrons' damping isn't calculated, but taken as 0.1 eV. The transitions between bands are smeared by 0.1 eV, and their lifetimes, which would smooth peaks and dips, are left out.", "A reflectance is a flat surface's at normal incidence, and the colour is that of its mirror reflection in daylight. They and ε are means over polarisations. The film is free-standing and has that mean ε, and the sunlight is AM1.5G. The sphere is far smaller than the wavelength, and a value for a range is a mean over photon energy. The dip is the lowest clear local minimum from 390 to 750 nm, and its place is only rough.", "The lowest plasmon is taken as the first energy at which ε₁ rises through zero with an ε₂ under 2, or under 5 if that zero is sharp. The strongest peak of energy loss can lie far higher. Over 8 eV ε₁ often grazes zero, so the plasmon can be many eV wide, and another zero could have counted. Its energy hasn't been tested against measurement."], "values": {"unscreened_plasma_energy_of_free_electrons_eV": 4.06, "least_unscreened_plasma_energy_over_polarisations_eV": 2.89, "polarisation_of_plasmon_and_onset": "along c", "lowest_plasmon_eV": 15.73, "interband_onset_eV": null, "reflectance_percent": {"450 nm": 43, "550 nm": 40, "633 nm": 47, "650 nm": 47}, "permittivity_at_633_nm": {"ε1": 1.7, "ε2": 15}, "dip_in_reflectance": {"wavelength_nm": 520, "reflectance_percent": 39}, "interband_ε2": {"0.5 eV": 24, "0.75 eV": 28, "1 eV": 23, "1.25 eV": 20, "1.5 eV": 19, "2 eV": 14, "3 eV": 13, "5 eV": 9.8}, "colour_CIELAB": {"L*": 70, "a*": 6, "b*": -1, "C*": 6}, "sunlight_absorbed_by_an_opaque_piece_percent": 50, "daylight_through_a_10_nm_film_percent": 35, "width_of_hyperbolic_range_eV": 0.0, "absorption_of_a_small_sphere_in_water_um2_per_um3": {"400 to 700 nm": 15, "700 to 1350 nm": 7.1}, "mean_interband_ε2_from_800_to_2500_nm": 23}, "structure": {"cell": {"a": 3.942, "b": 10.215, "c": 3.822}, "sites": [["Zr", "4c", 0, 0.1428, 0.25], ["Ga", "4c", 0, 0.4192, 0.25]], "relaxed_in": "r²SCAN", "starting_structure": "a calculated one from the Alexandria database"}, "ground_state": {"method": "r²SCAN", "program": "dft", "energy_above_hull_meV_per_atom": 0, "magnetic_order": "none"}, "notes_on_the_results": {"notes": ["The free electrons' plasma energy is 4.06 eV (2.9 along a, 3.4 along b and 5.4 along c). The plasmon is given for light polarised along c, where the crystal conducts best. That polarisation's ε₁ first rises through zero at 1.80 eV, but with an ε₂ of 11 that is too damped to count as a plasmon. The lowest zero that is sharp, or has little loss, is the plasmon at 15.73 eV.", "Up to 8 eV, the mean ε₂ of the transitions between bands has local peaks of 28 at 0.7 eV and 15 at 6.3 eV. For light polarised along c, the ε₂ of the transitions between bands is already over 1 at 0.3 eV, the lowest energy that is looked at, so no onset is given. A clear window, in which it stays under 1 just above the plasmon, is looked for only where the plasmon lies under 5 eV.", "At 633 nm, by axis, ε is 6.3 + 15i along a, −2.6 + 18i along b and 1.4 + 11i along c. Depending on the polarisation, it reflects 44% along a, 55% along b and 41% along c, a contrast of 14 points.", "The absorption of a small sphere of it in water has no strong, clear peak between 0.5 and 5 eV, but rises to 40 μm² per μm³ by 5 eV. The sphere's plasmon needs ε₁ near −3.5 and a small ε₂.", "From 0.41 eV to 1.79 eV, ε₁ is negative for one polarisation and positive for another, and that is the widest of several such stretches. But to count as hyperbolic it has to be larger in size than ε₂ in both, and no such range is 0.05 eV wide. Within that stretch it comes nearest at 0.61 eV, where ε is 21 + 32i along a, −7.3 + 47i along b and −49 + 27i along c."]}, "run_times": {"this_property": ["r²SCAN single point with independent-particle optics (4 atoms, 864 k-points, 432-point k-mesh for the optics, 59 bands, k·p interpolation between the k-points): 37 s on 4 vCPUs (AMD EPYC)."]}}